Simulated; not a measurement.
{"formula": "Mg2IrP", "space_group": "Amm2", "property": "band gap", "method": {"name": "HSE06, without phonons or spin–orbit coupling, but for the values that name the coupling", "program": "dft", "known_error": "In our tests HSE06 closed several narrow gaps, of up to 0.3 eV, and an optical one of 0.75 eV. A zero can also be false where the real crystal has a lower symmetry."}, "structure": {"cell": {"a": 3.492, "b": 4.057, "c": 9.791}, "sites": [["Mg", "2a", 0, 0, 0], ["Mg", "2b", 0.5, 0, 0.2992], ["Ir", "2a", 0, 0, 0.717], ["P", "2b", 0.5, 0, 0.5723]], "relaxed_in": "r²SCAN", "starting_structure": "a calculated one from the Alexandria database"}, "values": {"band_gap_eV": 0.0, "band_gap_with_spin_orbit_eV": 0.0}, "ground_state": {"method": "r²SCAN", "program": "dft", "energy_above_hull_meV_per_atom": 104, "band_gap_eV": 0.0, "band_gap_with_spin_orbit_eV": 0.0, "magnetic_order": "none"}, "notes_on_the_results": {"notes": ["When HSE06 is made self-consistent with spin–orbit coupling, there is still no gap."]}, "run_times": {"this_property": ["HSE06 single point with band energies (4 atoms, 256 k-points, bands at 6 k-points): 14 s on 16 vCPUs (AMD EPYC).", "r²SCAN+SOC single point with band energies (4 atoms, 384 k-points, with a search for the band edges over many further k-points): 9 s on 16 vCPUs (AMD EPYC).", "HSE06+SOC single point with band energies (4 atoms, 256 k-points, bands at 4 k-points): 77 s on 16 vCPUs (AMD EPYC).", "Together these used 27 vCPU-minutes."]}}